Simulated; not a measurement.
{"formula": "K4TlNp3Se8", "space_group": "R-3m", "property": "band gap", "method": {"name": "HSE06, without phonons or spin–orbit coupling", "program": "dft", "known_error": "In our tests HSE06 left no gap in two magnets that are measured to have one of about 1 eV or more."}, "notes": ["The calculation keeps the crystal's symmetry, so it could miss a gap that needs orbitals or charges to order, or atoms to pair.", "The remaining notes are on the crystal's structure and ground state.", "A partly filled 5f shell has several states in r²SCAN, and a calculation can end in one that is up to 0.1 eV per atom above the lowest, with another gap and another ranking of the magnetic orders.", "The ground state's moments on neptunium are the spins alone, without the orbital moments that spin–orbit coupling brings. The real moments on neptunium, and their order, may be quite different, or they may vanish.", "r²SCAN+rVV10 can give a metal moments that are too large, or that the real one lacks, and can choose the wrong order."], "caution": "The crystal's structure or ground state is in some doubt; see the notes after the results.", "structure": {"cell": {"a": 8.633, "c": 22.458}, "sites": [["K", "3a", 0, 0, 0], ["K", "9e", 0.5, 0, 0], ["Tl", "3b", 0, 0, 0.5], ["Np", "9d", 0.5, 0, 0.5], ["Se", "6c", 0, 0, 0.2368], ["Se", "18h", 0.1583, 0.8417, 0.097]], "relaxed_in": "r²SCAN+rVV10", "starting_structure": "a calculated one from the Alexandria database"}, "values": {"band_gap_eV": 0.0}, "ground_state": {"method": "r²SCAN+rVV10", "program": "dft", "energy_above_hull_meV_per_atom": 23, "band_gap_eV": 0.0, "band_gap_with_spin_orbit_eV": 0.0, "magnetic_order": "antiferromagnetic", "kind_of_order_is_decided_in_this_method": false}, "notes_on_the_results": {"notes": ["The remaining notes are on the crystal's structure and ground state.", "The magnetic order is undecided, since the states that were compared may fill their orbitals differently.", "The ground state's Fermi level lies about 0.4 eV below a gap of about 0.8 eV, with 4 holes between them for every 32 atoms. r²SCAN puts the filled 5f levels of neptunium too high and the empty ones too low, which can close a gap.", "Spin–orbit coupling takes the ground state's density of states at the Fermi level from 0.29 to 0.46 per eV per atom."]}, "run_times": {"this_property": ["HSE06 single point with band energies, with its SCF unconverged, 2 runs (32 atoms, 4 k-points, bands at 6 k-points, spin-polarised): 3.2 to 5.8 min each on 32 vCPUs (Intel Xeon).", "PBEsol+U single point, 3 runs (32 atoms, 4 k-points, spin-polarised): 51 s to 2.2 min each on 4 vCPUs (Intel Xeon), summing to 4.6 min.", "PBEsol+U search for the lowest filling of the orbitals (32 atoms, 4 k-points, spin-polarised, light settings): 2.3 min on 4 vCPUs (Intel Xeon).", "HSE06 single point with band energies (32 atoms, 4 k-points, bands at 6 k-points, spin-polarised): 24 min on 32 vCPUs (Intel Xeon).", "Together these used 18 vCPU-hours."]}}